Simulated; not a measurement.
{"formula": "Co2SiO4", "space_group": "Pnma", "property": "the elastic constants, and the bulk, shear and Young's moduli", "method": {"name": "small strains, starting from the crystal as relaxed in BEEF-vdW", "program": "VASP 6.6.1", "run_in": "BEEF-vdW", "as_run": ["VASP strained the relaxed crystal, in BEEF-vdW."], "in_general": "The cell is strained slightly along each independent direction, its atoms are relaxed, and the elastic constants are read from the stresses, in the ground state's own method and magnetic order. The moduli are Hill's means for a dense polycrystal at 0 K. They say how a perfect crystal gives at first, and nothing of when it yields or breaks. Our DFT code, VASP or ABINIT gives the forces and stresses, and our own scripts fit the constants to them. Outside our DFT code they also relax the atoms, and they correct VASP's stress for its cutoff."}, "notes": ["VASP strained the relaxed crystal, in BEEF-vdW."], "structure": {"cell": {"a": 10.424, "b": 6.049, "c": 4.851}, "sites": [["Co", "4a", 0, 0, 0], ["Co", "4c", 0.221, 0.25, 0.4918], ["Si", "4c", 0.4045, 0.25, 0.9278], ["O", "4c", 0.0509, 0.25, 0.7137], ["O", "4c", 0.4074, 0.25, 0.2648], ["O", "8d", 0.1641, 0.5332, 0.2812]], "relaxed_in": "BEEF-vdW", "starting_structure": "a measured one from the Crystallography Open Database"}, "values": {"bulk_modulus_in_GPa": null, "shear_modulus_in_GPa": null, "Young's_modulus_in_GPa": null}, "notes_on_the_results": {"notes": ["Stiffness: no result. A strained cell's calculation didn't finish."]}, "run_times": {"this_calculation": ["The learned potential PET-OMat, finite-difference Hessian to precondition DFT's relaxation, 5 runs (28 atoms): 15 to 19 s each on 4 vCPUs (AMD EPYC), summing to 84 s.", "VASP, BEEF-vdW relaxation in a fixed cell for the elastic constants, 4 runs (28 atoms, 400 k-points, spin-polarised): from 75 min (3 steps) to 3.6 h (7 steps) on 32 vCPUs, summing to 9.8 h.", "VASP, BEEF-vdW relaxation in a fixed cell for the elastic constants, unfinished (28 atoms, 400 k-points, spin-polarised): 5.0 h on 32 vCPUs (AMD EPYC).", "Together these used 474 vCPU-hours."]}}